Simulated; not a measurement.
{"formula": "Ba2RhAg2", "space_group": "C2/m", "property": "plasma frequency and Fermi velocity", "method": {"name": "r²SCAN", "program": "The DFT code and BoltzTraP2 26.3.1", "known_error": "In our tests on 28 metals, its plasma frequencies missed the measured ones by 13% in the median and were mostly too high, most of all in the magnets Fe and FeSn, at 1.7 and 2.6 times the measured."}, "notes": ["BoltzTraP2 interpolated the bands from 1566 irreducible k-points. The sums over the Fermi surface are at 300 K, without spin–orbit coupling. The plasma frequency is Drude's, unscreened. All electrons are taken to have one mean free path λ, which isn't calculated. Correlations that make electrons heavier are left out."], "values": {"plasma_frequency_eV": 2.68, "rms_fermi_velocity_1e5_m_per_s": 4.11, "resistivity_times_mean_free_path_1e-16_ohm_m2": 29.9, "lowest_plasma_frequency_eV": 2.29, "highest_plasma_frequency_eV": 3.32, "resistivity_times_mean_free_path_along_best_axis_1e-16_ohm_m2": 20.5, "resistivity_times_mean_free_path_along_worst_axis_1e-16_ohm_m2": 39.0}, "structure": {"cell": {"a": 11.903, "b": 4.392, "c": 12.05, "beta": 111.73}, "sites": [["Ba", "4i", 0.001, 0, 0.1571], ["Ba", "4i", 0.1989, 0, 0.6346], ["Rh", "4i", 0.3161, 0, 0.1922], ["Ag", "4i", 0.2966, 0, 0.9504], ["Ag", "4i", 0.4778, 0, 0.6079]], "relaxed_in": "r²SCAN", "starting_structure": "a calculated one from the Alexandria database"}, "ground_state": {"method": "r²SCAN", "program": "dft", "energy_above_hull_meV_per_atom": 75, "magnetic_order": "none"}, "notes_on_the_results": {"notes": ["The plasma frequency is 3.32 eV at 18° from the normal to the ab plane, 2.30 along b and 2.29 at 18° from a, with a root mean square of 2.68. On their own k-mesh, these sums have 0.48 states per eV and atom at the Fermi level.", "The resistivity times λ is 20.5 × 10⁻¹⁶ Ω m² at 12° from [101], 38.7 along b and 39.0 at 13° from [10−1], with a harmonic mean of 29.9."]}, "run_times": {"this_property": ["r²SCAN single point with band energies, 8 runs (10 atoms, 180 k-points): from 11 s (bands at 82 k-points) to 83 s (bands at 320 k-points) on 16 vCPUs, summing to 4.7 min.", "BoltzTraP2, band interpolation and Boltzmann transport, 4 runs (10 atoms, 5 bands): from 2 s (82 irreducible k-points) to 11 s (1,566 irreducible k-points) on 4 vCPUs (AMD EPYC), summing to 18 s.", "Together these used 76 vCPU-minutes."]}}